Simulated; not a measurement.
{"reaction": "Sn(NMe2)3(OH) → Sn(NMe2)3 + OH", "what": "Loss of OH from tris(dimethylamido)(hydroxo)tin as a radical, in the gas", "ligands": {"NMe2": "dimethylamido", "OH": "hydroxo"}, "about": "Each species is calculated as one uncharged molecule in vacuum, in its lowest form found, whatever its form in a real solid, liquid or vapour. Molecules are chosen to fill series, and some have never been made.", "series": ["Loss of OH from M(NMe2)3(OH) as a radical, in the gas", "Loss of X from Sn(NMe2)3X as a radical, in the gas", "Loss of OH from Sn(OH)Z3 as a radical, in the gas", "Loss of OH from Sn(OH)ₙ(NMe2)₄₋ₙ as a radical, in the gas"], "method": {"program": "The DFT code, in Gaussian basis sets, with all electrons and scalar relativity (X2C).", "structures": "Shapes, conformers and spins were searched with the learned potential OrbMol-v2. The lowest few of each spin were then relaxed in PBE0-D3(BJ), which also gave the harmonic vibrations. That used x2c-TZVPPall on C and H, and the energies' basis on other atoms.", "energies": "Single points on those structures, each with a search for lower electronic states, in x2c-TZVPPall (quadruple zeta from K on) with added diffuse functions, and with no counterpoise correction. Open shells are unrestricted, and so is a singlet where that lowers it. Each species has the spin that is lowest in ωB97M-V, which is the main method. ωB97M(2) is a double hybrid.", "CCSD(T)": "On restricted Hartree–Fock orbitals, in x2c-TZVPPall, plus MP2's change on going to x2c-QZVPPall with added diffuse functions. Hf to Hg instead have cc-pwCVTZ-PP and cc-pwCVQZ-PP, with core potentials. The valence is correlated, with any shells just under it, and the rest is frozen. It isn't extrapolated to a complete basis.", "thermal_terms": "An ideal gas at 1 bar, of rigid rotors with PBE0-D3(BJ)'s unscaled harmonic vibrations. The entropy of modes under about 100 cm⁻¹ is damped by Grimme's formula. Only one conformer counts, so entropies and free energies of floppy molecules are rough. All the methods share these terms, and the spin–orbit shift.", "charges_and_bond_orders": "Intrinsic charges and spin populations come from the DFT code's own form of intrinsic atomic orbitals, and bond orders are Wiberg–Mayer indices in similar orbitals.", "spin_orbit_coupling": "Its shift is that of self-consistent two-component PBE0, in a triple-zeta basis with spin–orbit core potentials on heavy atoms. A light degenerate radical has its first-order lowering instead, and a free F, Cl or Br atom has its hydride's shift plus that lowering (an atom's from the DFT code's built-in PBE atom)."}, "check_against_measurements": "This reaction counts as unchecked, as the check had too few cases like it. On 36 measured main-group bond enthalpies (nearly all to H, halogens or alkyls, and none of them to Ga or In), ωB97M-V is off by a mean of 10 kJ/mol (3.1%), and passes the marks that were set beforehand.", "check_of_the_search": "Of 139 random reactions that were searched again, with 2.5 times the effort and other random starts, 0 of 263 species and 2 of 32 saddles came out over 4 kJ/mol lower. The largest fall in a barrier was 41 kJ/mol (13%). The reaction enthalpies moved by a mean of 0.1 kJ/mol (0.04%). That leaves out 1 whose repeat hadn't ended.", "products_less_reactants": {"enthalpy_at_298_K_kJ_per_mol": {"ωB97M-V": 364.5, "PBE0-D3(BJ)": 338.9, "r²SCAN-D4": 322.1, "ωB97M(2)": 368.5, "CCSD(T)": 364.4}, "agreement": "The 5 values agree on its sign. They span 46 kJ/mol, or 13% of ωB97M-V's.", "its_parts_kJ_per_mol": {"ωB97M-V electronic energy": 377.7, "spin–orbit shift": -1.1, "PBE0-D3(BJ) zero-point energy": -15.5, "heating to 298 K": 3.4}, "PBE0-D3(BJ)_entropy_at_298_K_J_per_mol_K": 139, "ωB97M-V_Gibbs_energy_at_1_bar_kJ_per_mol": {"298 K": 323, "500 K": 293, "700 K": 264}, "D3(BJ)_dispersion's_part_of_PBE0's_value_kJ_per_mol": 6.0}, "the_broken_bond_in_PBE0-D3(BJ)": {"ligand": "OH", "distances_Å": {"Sn–O": 1.973}, "bond_order": 0.71, "relaxed_force_constant_N_per_m": 308, "ligand's_intrinsic_charge_e": -0.49, "ligand's_Bader_charge_e": -0.65, "electronic_energy_to_part_the_unrelaxed_fragments_kJ_per_mol": 390, "their_relaxation_afterwards_kJ_per_mol": {"the rest": -38, "the ligand": 0}}, "ceilings_on_the_rate": {"method": "A rough ceiling, as no path was searched: the equilibrium constant, times the rate at which the two products would rejoin if every collision of hard spheres 5 Å across did so, and at most kT/h. A barrier to rejoining, a change of spin or the need to line up makes the real rate lower, perhaps by powers of ten. It's the forward rate alone, in the high-pressure limit, so a small molecule at a reactor's pressure can be far slower, and a surface far faster. The rates aren't checked against measurements, and an error of 10 kJ/mol changes one 8-fold at 300 °C. The methods share their entropies, whose error can be tenfold too, and isn't in the spread.", "200 °C": {"log10_of_the_rate_per_s": {"ωB97M-V": -22.8, "PBE0-D3(BJ)": -20.0, "r²SCAN-D4": -18.2, "ωB97M(2)": -23.3, "CCSD(T)": -22.8}, "spread_across_methods_in_powers_of_ten": 5.1, "in_ωB97M-V": {"set_by": "the products' parting", "ΔH_kJ_per_mol": 364, "log10_of_the_prefactor_of_exp(−ΔH/RT)_per_s": 17.4}}, "300 °C": {"log10_of_the_rate_per_s": {"ωB97M-V": -15.8, "PBE0-D3(BJ)": -13.5, "r²SCAN-D4": -12.0, "ωB97M(2)": -16.2, "CCSD(T)": -15.8}, "spread_across_methods_in_powers_of_ten": 4.2, "in_ωB97M-V": {"set_by": "the products' parting", "ΔH_kJ_per_mol": 364, "log10_of_the_prefactor_of_exp(−ΔH/RT)_per_s": 17.3}}, "400 °C": {"log10_of_the_rate_per_s": {"ωB97M-V": -10.9, "PBE0-D3(BJ)": -8.9, "r²SCAN-D4": -7.6, "ωB97M(2)": -11.2, "CCSD(T)": -10.9}, "spread_across_methods_in_powers_of_ten": 3.6, "in_ωB97M-V": {"set_by": "the products' parting", "ΔH_kJ_per_mol": 363, "log10_of_the_prefactor_of_exp(−ΔH/RT)_per_s": 17.3}}}, "species": [{"species": "Sn(NMe2)3(OH)", "name": "tris(dimethylamido)(hydroxo)tin", "formula": "C6H19N3OSn", "spin": "singlet", "starts_relaxed": {"by the learned potential": 32, "by DFT, until clearly higher": 2}, "in_PBE0-D3(BJ)": {"bonds_to_the_centre": [{"ligand": "NMe2", "count": 2, "distances_Å": {"Sn–N": 2.021}, "bond_order": 0.77, "relaxed_force_constant_N_per_m": 257, "ligand's_intrinsic_charge_e": -0.37}, {"ligand": "NMe2", "count": 1, "distances_Å": {"Sn–N": 2.004}, "bond_order": 0.81, "relaxed_force_constant_N_per_m": 276, "ligand's_intrinsic_charge_e": -0.36}, {"ligand": "OH", "count": 1, "distances_Å": {"Sn–O": 1.973}, "bond_order": 0.71, "relaxed_force_constant_N_per_m": 308, "ligand's_intrinsic_charge_e": -0.49}], "angles_degrees": {"N–Sn–N": [104, 106, 123], "N–Sn–O": [101, 105, 119]}, "centre's_charge_e": {"intrinsic": 1.57, "Bader": 2.24}, "dipole_moment_D": 1.36, "highest_filled_level_eV": -5.89, "orbital_gap_eV": 5.29, "zero_point_energy_kJ_per_mol": 677.6, "entropy_at_298_K_J_per_mol_K": 566, "strongest_harmonic_infrared_bands_[cm⁻¹,km/mol]": [[608, 97], [990, 312], [1235, 134], [2960, 566], [3011, 309]], "atoms_Å": "Sn 0.000 0.000 0.000; C -2.037 1.574 1.538; N -1.412 1.424 0.247; C -2.308 1.713 -0.847; H -2.934 0.946 1.658; H -2.350 2.616 1.691; H -1.339 1.318 2.337; H -3.214 1.087 -0.839; H -1.807 1.567 -1.806; H -2.638 2.759 -0.802; C -1.304 -2.388 -1.212; N -0.427 -1.959 -0.150; C -0.553 -2.752 1.050; H -1.164 -1.772 -2.103; H -1.077 -3.425 -1.492; H -2.371 -2.352 -0.939; H -0.281 -3.795 0.840; H -1.576 -2.759 1.457; H 0.119 -2.383 1.825; C 1.757 -0.448 -2.391; N 0.883 0.490 -1.732; C 1.168 1.866 -2.050; H 1.520 -1.470 -2.093; H 1.641 -0.379 -3.481; H 2.819 -0.268 -2.164; H 0.499 2.536 -1.507; H 2.204 2.151 -1.807; H 1.026 2.051 -3.123; O 1.073 0.042 1.655; H 1.425 0.911 1.849"}}, {"species": "Sn(NMe2)3", "name": "tris(dimethylamido)tin", "formula": "C6H18N3Sn", "spin": "doublet", "⟨S²⟩_in_ωB97M-V": 0.764, "starts_relaxed": {"by the learned potential": 32, "by DFT, until clearly higher": 2}, "in_PBE0-D3(BJ)": {"bonds_to_the_centre": [{"ligand": "NMe2", "count": 3, "distances_Å": {"Sn–N": 2.069}, "bond_order": 0.83, "relaxed_force_constant_N_per_m": 189, "ligand's_intrinsic_charge_e": -0.3}], "angles_degrees": {"N–Sn–N": [101]}, "centre's_charge_e": {"intrinsic": 0.9, "Bader": 1.41}, "centre's_intrinsic_spin_population": 0.34, "dipole_moment_D": 0.36, "highest_filled_level_eV": -5.2, "orbital_gap_eV": 2.3, "zero_point_energy_kJ_per_mol": 639.6, "entropy_at_298_K_J_per_mol_K": 522, "strongest_harmonic_infrared_bands_[cm⁻¹,km/mol]": [[975, 198], [1231, 113], [1449, 114], [2956, 1004], [3004, 256]], "atoms_Å": "Sn 0.000 0.000 0.000; C -1.165 -0.045 2.796; N -1.514 -0.145 1.403; C -2.623 -1.034 1.175; H -0.318 0.631 2.938; H -0.903 -1.011 3.254; H -2.011 0.361 3.367; H -3.508 -0.668 1.715; H -2.440 -2.062 1.525; H -2.865 -1.068 0.112; C -0.984 -2.053 -2.000; N -0.987 -0.644 -1.701; C -0.980 0.171 -2.887; H -1.888 -2.320 -2.564; H -0.982 -2.646 -1.082; H -0.121 -2.371 -2.605; H -0.108 -0.006 -3.536; H -1.872 -0.046 -3.492; H -1.003 1.228 -2.617; C -0.476 2.938 0.684; N 0.031 2.044 -0.324; C 1.142 2.603 -1.050; H 0.277 3.221 1.437; H -0.819 3.870 0.214; H -1.324 2.484 1.197; H 1.509 1.901 -1.802; H 1.992 2.880 -0.407; H 0.827 3.515 -1.575"}}, {"species": "OH", "name": "hydroxyl radical", "formula": "HO", "smiles": "[OH]", "spin": "doublet", "⟨S²⟩_in_ωB97M-V": 0.753}], "run_times": ["search over shapes, conformers and spins, with the learned potential OrbMol-v2, 3 runs (2 to 30 atoms): 14 to 247 s each on 4 vCPUs (AMD EPYC, Intel Xeon).", "PBE0-D3(BJ) relaxations and vibrations, in the DFT code, 2 runs (28 to 30 atoms): 232 to 373 s each on 16 vCPUs (AMD EPYC).", "single points in four functionals, with PBE0's charges and bond orders, in the DFT code, 2 runs (28 to 30 atoms): 77 to 121 s each on 16 vCPUs (AMD EPYC).", "PBE0-D3(BJ) relaxations and vibrations, in the DFT code (2 atoms): 5 s on 4 vCPUs (AMD EPYC).", "single points in four functionals, with PBE0's charges and bond orders, in the DFT code (2 atoms): 8 s on 4 vCPUs (AMD EPYC).", "PBE0 single points without and with spin–orbit coupling, in the DFT code, 2 runs (28 to 30 atoms): 14 to 111 s each on 8 vCPUs (AMD EPYC).", "CCSD(T) in a triple-zeta basis, and MP2 in a quadruple-zeta one, in the DFT code (30 atoms): 56 s on one H200.", "CCSD(T) in a triple-zeta basis, and MP2 in a quadruple-zeta one, in the DFT code (28 atoms): 130 s on one H100.", "PBE0 single points without and with spin–orbit coupling, in the DFT code (2 atoms): 4 s on 4 vCPUs (AMD EPYC).", "CCSD(T) in a triple-zeta basis, and MP2 in a quadruple-zeta one, in the DFT code (2 atoms): 3 s on 4 vCPUs (AMD EPYC).", "PBE0-D3(BJ) single points of the two unrelaxed fragments, in the DFT code (28 atoms): 25 s on 8 vCPUs (AMD EPYC)."]}